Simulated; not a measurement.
{"formula": "Ga2Al2GeO8", "space_group": "C2/m", "property": "effective masses", "method": {"name": "r²SCAN without spin–orbit coupling or phonons, as the bare bands' conductivity masses, averaged over each edge's carriers at 300 K", "program": "The DFT code and BoltzTraP2 26.3.1", "known_error": "We have no test on bands as narrow as its holes', whose masses depend strongly on the functional, and whose real carriers often hop as small polarons, while in our tests the electrons' masses of 12 semiconductors were 8% off HSE06's."}, "notes": ["A carrier's mass is the harmonic mean over directions.", "The distance to the next band is the least at one k-point, among the states within 0.1 eV of the edge.", "Coordinates of k are in the reciprocal axes of the conventional cell.", "The remaining notes are on the crystal's structure and ground state.", "The gap in r²SCAN is typically 20 to 30% too narrow, by our tests."], "caution": "The crystal's structure or ground state is in some doubt; see the notes after the results.", "structure": {"cell": {"a": 12.064, "b": 2.965, "c": 9.266, "beta": 124.79}, "sites": [["Ga", "4i", 0.237, 0, 0.6386], ["Al", "4i", 0.4648, 0, 0.285], ["Ge", "2a", 0, 0, 0], ["O", "4i", 0.1021, 0, 0.6945], ["O", "4i", 0.1658, 0, 0.2123], ["O", "4i", 0.3583, 0, 0.5413], ["O", "4i", 0.4462, 0, 0.0819]], "relaxed_in": "r²SCAN", "starting_structure": "a calculated one from the Open Quantum Materials Database"}, "values": {"electron_mass_mₑ": 0.35, "electron_masses_by_direction_mₑ": {"along b": 0.3, "at 5° from the normal to the ab plane": 0.36, "at 5° from a": 0.39}, "electron_density_of_states_mass_mₑ": 0.34, "effective_density_of_conduction_states_at_300_K_per_cm3": 5.1e+18, "conduction_bottom_at": "Γ", "distance_to_the_next_conduction_band_eV": 2.77, "hole_mass_mₑ": 5.7, "hole_masses_by_direction_mₑ": {"at 9° from the normal to the ab plane": 3.6, "along b": 4.8, "at 9° from a": 22}, "hole_density_of_states_mass_mₑ": 7.6, "effective_density_of_valence_states_at_300_K_per_cm3": 5.3e+20, "valence_top_at": "near k = (0.56, 0, −0.31)", "distance_to_the_next_valence_band_eV": 0.29}, "ground_state": {"method": "r²SCAN", "program": "dft", "energy_above_hull_meV_per_atom": 23, "magnetic_order": "none"}, "notes_on_the_results": {"notes": ["The remaining notes are on the crystal's structure and ground state.", "Another structure of this formula, one from OQMD in space group C2/m too but with its atoms arranged differently, lies 18 meV per atom below the crystal."]}, "run_times": {"this_property": ["r²SCAN single point with band energies, 5 runs (13 atoms, 81 k-points): from 6 s (bands at 122 k-points) to 9 s (bands at 274 k-points) on 16 vCPUs (AMD EPYC), summing to 36 s.", "r²SCAN single point with band energies (13 atoms, 81 k-points, bands at 1 k-point): 7 s on 4 vCPUs (AMD EPYC).", "BoltzTraP2, band interpolation and Boltzmann transport (13 atoms, 3 bands, 489 irreducible k-points): 12 s on 4 vCPUs (AMD EPYC).", "Together these used 11 vCPU-minutes."]}}